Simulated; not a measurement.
{"formula": "InGa7O12", "space_group": "P-1", "property": "large polarons", "method": {"name": "r²SCAN, by Fröhlich's model and Feynman's solution of it, from the band masses, the Born charges and the vibrations at Γ", "program": "dft", "known_error": "In our tests on six simple semiconductors and halides, the electrons' coupling lay within 20% of the value that follows from measurements in five (listed by Devreese, arXiv:cond-mat/0004497) and was half of it in CuCl (whose measured phonon we took from memory), and holes, edges of d or f bands and compounds of Pb, Bi or Po weren't tested."}, "notes": ["Spin–orbit coupling is left out. Where an edge is made of the levels of In, other than s levels, it can change that carrier's mass severalfold, and the other values change with the mass.", "Masses are in electron masses, at the polar phonons' energy from each band edge, and α is the Fröhlich coupling. The model leaves out short-range forces, which can trap a carrier whatever its α.", "The remaining notes are on the crystal's structure and ground state.", "The gap in r²SCAN is typically 20 to 30% too narrow, by our tests."], "values": {"electron_frohlich_coupling": 1.22, "electron_polaron_binding_meV": 87, "electron_polaron_mass_m_e": 0.33, "hole_frohlich_coupling": 5.81, "hole_polaron_binding_meV": null, "hole_polaron_mass_m_e": null, "mean_longitudinal_polar_phonon_meV": 70}, "structure": {"cell": {"a": 7.648, "b": 7.747, "c": 8.508, "alpha": 72.23, "beta": 75.52, "gamma": 67.08}, "sites": [["In", "2i", 0.0227, 0.2895, 0.2882], ["Ga", "2i", 0.0923, 0.0959, 0.7071], ["Ga", "2i", 0.1645, 0.6662, 0.0469], ["Ga", "2i", 0.2274, 0.4593, 0.4589], ["Ga", "2i", 0.2801, 0.0402, 0.0355], ["Ga", "2i", 0.3498, 0.8414, 0.4509], ["Ga", "2i", 0.4175, 0.4071, 0.7948], ["Ga", "2i", 0.4774, 0.2107, 0.2099], ["O", "2i", 0.0352, 0.3173, 0.536], ["O", "2i", 0.0561, 0.2724, 0.0384], ["O", "2i", 0.1259, 0.8711, 0.1334], ["O", "2i", 0.1369, 0.8988, 0.6093], ["O", "2i", 0.2163, 0.4606, 0.6877], ["O", "2i", 0.2259, 0.4456, 0.2201], ["O", "2i", 0.3023, 0.0197, 0.8104], ["O", "2i", 0.3021, 0.0537, 0.2687], ["O", "2i", 0.3708, 0.6182, 0.8786], ["O", "2i", 0.3724, 0.6361, 0.3702], ["O", "2i", 0.4452, 0.2248, 0.4411], ["O", "2i", 0.4649, 0.1912, 0.973]], "relaxed_in": "r²SCAN", "starting_structure": "an ordered model of a disordered alloy, made by putting other elements into a structure from the Materials Project or the Crystallography Open Database and relaxing it with the learned potential PET-OMat"}, "ground_state": {"method": "r²SCAN", "program": "dft", "energy_above_hull_meV_per_atom": 7, "magnetic_order": "none"}, "notes_on_the_results": {"notes": ["ε∞ is 3.81 and ε₀ is 10.8, and 1/ε∞ − 1/ε₀, as a mean over directions, is 0.170. The longitudinal polar modes that screen most lie between 37 and 96 meV.", "Electrons: the conductivity mass is 0.26, and α uses ⟨√m⟩² = 0.26. Summed over the polar modes, α is 1.22, and with a mean phonon of 70 meV the length √(ħ/2mω) is 14.5 Å. The polaron is bound by 87.0 meV, and its mass is 0.33.", "Holes: the conductivity mass is 4.8, and α uses ⟨√m⟩² = 6.0, over 2 bands. Summed over the polar modes, α is 5.81, and with a mean phonon of 71 meV the length √(ħ/2mω) is 3.0 Å. The polaron is bound by 459 meV, and its mass is 42. With the band's anisotropy, the coupling adds to the polaron's mass, to first order, as α = 7.32 would in a round band. The bands' mixing, which is left out, would make the polaron heavier. By direction and band, the masses run from about 1.0 to 33 or more, so one mass stands for them only roughly. The polaron's binding and mass count as no value, since so strongly coupled a carrier may well trap itself and hop, which a large polaron's model doesn't describe. Many carriers would lie further from the edge than the band was followed, so the conductivity mass and the polaron's mass are rough.", "Each band within 0.12 eV of an edge is calculated out to 0.4 Å⁻¹ from it, and interpolated smoothly between the calculated directions. The conductivity mass is from the carriers' mean squared speed in those bands, by Boltzmann's weights. Their kT is set to two fifths of the phonons' energy, so that a parabolic band's current would be carried at that energy.", "For the coupling and the range of masses, a band is taken as a parabola in each direction, which understates α and the polaron's mass where it flattens further out. Where it doesn't reach the phonons' energy, the parabola is fitted where it comes nearest to that, and is rough. In the coupling, a split-off band counts by its Boltzmann factor at 300 K, or is left out if it's over 0.04 eV away and flat in some direction. A polaron's mass is the conductivity mass times the factor that Feynman's whole solution gives for the ellipsoid that best fits its band."]}, "run_times": {"this_property": ["r²SCAN DFPT Γ-point phonons, permittivity and Born charges with their ground state (40 atoms, 48 k-points, 48-point k-mesh for the density and further k-points of its own for the field's response): 7.9 min on 16 vCPUs (AMD EPYC).", "r²SCAN single point with band energies, 3 runs (40 atoms, 3×3×3 k-mesh): from 10 s (bands at 1 k-point) to 68 s (bands at 393 k-points) on 16 vCPUs (AMD EPYC), summing to 2.1 min.", "Together these used 2.7 vCPU-hours."]}}